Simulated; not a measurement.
{"formula": "SmCoGa4", "space_group": "Cmcm", "property": "plasma frequency and Fermi velocity", "method": {"name": "r²SCAN", "program": "Our DFT code and BoltzTraP2 26.3.1", "known_error": "In our tests on 28 metals, its plasma frequencies missed the measured ones by 13% in the median and were mostly too high, most of all in the magnets Fe and FeSn, at 1.7 and 2.6 times the measured."}, "notes": ["BoltzTraP2 interpolated the bands from 201 irreducible k-points. The sums over the Fermi surface are at 300 K, without spin–orbit coupling. The plasma frequency is Drude's, unscreened. All electrons are taken to have one mean free path λ, which isn't calculated. Correlations that make electrons heavier are left out.", "The remaining notes are on the crystal's structure and ground state.", "Sm is calculated as trivalent, with its 4f electrons held in the core, so their moment and levels are left out. Its PAW file is pslibrary's, regenerated with an added f projector that was set by agreement with VASP.", "r²SCAN puts the magnetic metals Cr, Fe and Co too low in energy beside many of their compounds, so one that has been made can seem unstable, most of all where that element is among its competing phases."], "values": {"plasma_frequency_eV": 4.39, "rms_fermi_velocity_1e5_m_per_s": 6.23, "resistivity_times_mean_free_path_1e-16_ohm_m2": 16.9, "lowest_plasma_frequency_eV": 2.72, "highest_plasma_frequency_eV": 5.49, "resistivity_times_mean_free_path_along_best_axis_1e-16_ohm_m2": 10.3, "resistivity_times_mean_free_path_along_worst_axis_1e-16_ohm_m2": 38.6}, "structure": {"cell": {"a": 4.093, "b": 15.63, "c": 6.424}, "sites": [["Sm", "4c", 0, 0.3837, 0.25], ["Co", "4c", 0, 0.7229, 0.25], ["Ga", "4a", 0, 0, 0], ["Ga", "4c", 0, 0.5761, 0.25], ["Ga", "8f", 0, 0.1905, 0.052]], "relaxed_in": "r²SCAN", "starting_structure": "a measured one from the Crystallography Open Database"}, "ground_state": {"method": "r²SCAN", "program": "our DFT code", "energy_above_hull_meV_per_atom": 12, "magnetic_order_without_4f_moments": "none"}, "notes_on_the_results": {"notes": ["The plasma frequency is 5.49 eV along a, 4.49 along c and 2.72 along b, with a root mean square of 4.39. On their own k-mesh, these sums have 0.33 states per eV and atom at the Fermi level.", "The resistivity times λ is 10.3 × 10⁻¹⁶ Ω m² along a, 18.2 along c and 38.6 along b, with a harmonic mean of 16.9."]}, "run_times": {"this_property": ["Our DFT code, r²SCAN single point with band energies, 3 runs (12 atoms, 240 k-points): from 11 s (bands at 80 k-points) to 19 s (bands at 320 k-points) on 16 vCPUs (AMD EPYC), summing to 46 s.", "BoltzTraP2, band interpolation and Boltzmann transport, 2 runs (12 atoms, 6 bands): 6 s (80 irreducible k-points) and 6 s (201 irreducible k-points) on 4 vCPUs (AMD EPYC).", "Together these used 13 vCPU-minutes."]}}